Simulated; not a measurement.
{"formula": "RuCuSb6", "space_group": "C2/m", "property": "plasma frequency and Fermi velocity", "method": {"name": "r²SCAN+rVV10", "program": "The DFT code and BoltzTraP2 26.3.1", "known_error": "In our tests on 28 metals, its plasma frequencies missed the measured ones by 13% in the median and were mostly too high, most of all in the magnets Fe and FeSn, at 1.7 and 2.6 times the measured."}, "notes": ["BoltzTraP2 interpolated the bands from 1062 irreducible k-points. The sums over the Fermi surface are at 300 K, without spin–orbit coupling. The plasma frequency is Drude's, unscreened. All electrons are taken to have one mean free path λ, which isn't calculated. Correlations that make electrons heavier are left out."], "values": {"plasma_frequency_eV": 2.16, "rms_fermi_velocity_1e5_m_per_s": 3.44, "resistivity_times_mean_free_path_1e-16_ohm_m2": 40.7, "lowest_plasma_frequency_eV": 1.79, "highest_plasma_frequency_eV": 2.58, "resistivity_times_mean_free_path_along_best_axis_1e-16_ohm_m2": 30.0, "resistivity_times_mean_free_path_along_worst_axis_1e-16_ohm_m2": 55.4}, "structure": {"cell": {"a": 13.131, "b": 9.304, "c": 9.285, "beta": 134.74}, "sites": [["Ru", "4e", 0.25, 0.25, 0], ["Cu", "4f", 0.25, 0.25, 0.5], ["Sb", "4i", 0.1537, 0, 0.3103], ["Sb", "4i", 0.1647, 0, 0.0116], ["Sb", "8j", 0.0028, 0.3447, 0.8437], ["Sb", "8j", 0.1549, 0.1596, 0.6576]], "relaxed_in": "r²SCAN+rVV10", "starting_structure": "a calculated one from the Alexandria database"}, "ground_state": {"method": "r²SCAN+rVV10", "program": "dft", "energy_above_hull_meV_per_atom": 44, "magnetic_order": "none"}, "notes_on_the_results": {"notes": ["The plasma frequency is 2.58 eV along b, 2.02 at 3° from the normal to the ab plane and 1.79 at 3° from a, with a root mean square of 2.16. On their own k-mesh, these sums have 0.38 states per eV and atom at the Fermi level.", "The resistivity times λ is 30.0 × 10⁻¹⁶ Ω m² along b, 44.7 at 16° from the normal to the ab plane and 55.4 at 16° from a, with a harmonic mean of 40.7."]}, "run_times": {"this_property": ["r²SCAN+rVV10 single point with band energies, 7 runs (16 atoms, 105 k-points): from 24 s (bands at 57 k-points) to 2.2 min (bands at 1,062 k-points) on 16 vCPUs (Intel Xeon), summing to 9.2 min.", "BoltzTraP2, band interpolation and Boltzmann transport, 4 runs (16 atoms, 4 bands): from 2 s (57 irreducible k-points) to 7 s (1,062 irreducible k-points) on 4 vCPUs (AMD EPYC), summing to 15 s.", "Together these used 2.5 vCPU-hours."]}}